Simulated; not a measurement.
{"material": "amorphous As₁₈Ge₁₁S₄₂Se₂₉", "family": "infrared chalcogenide glasses", "design": {"base": "S", "second": "Ge", "second_percent": 11, "third": "Se", "third_percent": 29, "fourth": "As", "fourth_percent": 18}, "nominal_atomic_percent": {"As": 18.0, "Ge": 11.0, "S": 42.0, "Se": 29.0}, "method": "One cell of this glass, which learned potentials quenched from the melt and DFT then relaxed. One cell's values scatter about the glass's. The melts were cooled under a load, which was chosen to bring six trial glasses near their measured densities. So fast a quench leaves more disorder than a real glass has, and the composition may really crystallise or unmix. VASP then calculated the cells in r²SCAN+rVV10 at one k-point, without spin. A cell counts as relaxed if no force is over 0.15 eV/Å. A learned potential proposes how the ions follow a strain or a field, and directions in which it slides are pinned. That can leave one cell's modulus a fifth too high. The moduli are Voigt's averages, an upper bound. Neighbours are counted within 0.4 Å of the sum of their covalent radii but not across four-membered rings, and their means are over the atoms. The mean bond length averages each kind of bond's median. The formation energy is from the elements' crystals and molecules, whose runs had their own cutoff and k-meshes, with no correction. The electrons' responses are plain r²SCAN's. The spectrum is of independent electrons on a finer mesh, with the empty bands raised by HSE06's shift. Tauc's line is fitted where α is 100,000 to 400,000 per cm. The index is at 1550 nm, from that spectrum alone. The index leaves out the defects' absorption, below the Tauc gap or under 0.25 eV in r²SCAN. A nearly gapless cell's index can be a fifth from the others'.", "check_against_measurements": {"summary": "Against measurements on chalcogenide films and glasses, this method's mean error, and its root-mean-square error in a change, were: density 3% low and 4% (32 cases, and 1 with no value); Young's modulus 14% low and 20% (32 cases); index 7% high and 11% (18 cases); dielectric constant κ 4% high and 24% (8 cases, and 2 with no value); Tauc gap 22% low and 29% (27 cases). Over amorphous materials of all sorts, they were 1% high and 2% for 50 bond lengths, and 1% high and 13% for 53 coordination numbers. Between like materials the Tauc gap did no better than predicting no change. There were too few cases to judge dielectric constant κ. No formation energy or thermal conductivity was compared.", "properties": {"density": {"bar": "met", "least_change_taken_as_resolved": "10%"}, "Young's modulus": {"bar": "missed, with an error in a change of 20%, against a bar of 13% and 44% for predicting no change", "least_change_taken_as_resolved": "22%"}, "refractive index": {"bar": "missed, with an error in a change of 11%, against a bar of 3.5% and 22% for predicting no change", "least_change_taken_as_resolved": "13%"}, "mean bond length": {"bar": "missed, with an error in a change of 2.7% among films, against a bar of 2% and 22% for predicting no change", "least_change_taken_as_resolved": "4%"}, "mean coordination number": {"bar": "missed, with an error in a change of 13% (15% among films), against a bar of 10% and 69% for predicting no change", "least_change_taken_as_resolved": "17%"}}, "failed": {"Tauc gap, between like materials": "an error in a change of 29%, against a bar of 9% and 24% for predicting no change"}}, "atoms_in_the_cell": {"As": 18, "Ge": 11, "S": 42, "Se": 29}, "density_g_per_cm3": 3.4, "youngs_modulus_gpa": 14.544, "mean_coordination": 2.42, "mean_bond_length_angstrom": 2.299, "formation_energy_ev_per_atom": -0.089, "static_dielectric_constant": 8.691, "refractive_index": 2.395, "tauc_gap_ev": 2.025, "bulk_modulus_gpa": 12.446, "shear_modulus_gpa": 5.572, "electronic_dielectric_constant": 6.054, "hse06_gap_between_levels_at_gamma_ev": 0.778, "failures": [], "structure_from_the_learned_potential": {"cubic_cell_side_angstrom": 14.068, "positions_angstrom": {"As": [[0.976, 5.727, 10.016], [10.874, 4.594, 0.808], [0.085, 9.209, 3.896], [8.929, 10.032, 4.818], [1.35, 0.414, 0.619], [10.034, 1.825, 11.568], [9.253, 13.571, 7.141], [3.799, 10.011, 10.968], [2.614, 12.606, 8.913], [4.38, 3.379, 8.756], [8.532, 7.465, 6.594], [7.101, 3.479, 10.207], [9.614, 13.903, 14.009], [5.682, 3.292, 5.273], [4.456, 2.195, 12.224], [11.962, 3.044, 8.276], [8.171, 9.732, 0.133], [8.349, 6.538, 9.565]], "Ge": [[4.994, 14.068, 0.701], [7.391, 9.947, 10.694], [13.659, 11.501, 1.229], [1.254, 11.893, 12.241], [2.156, 5.637, 13.411], [10.327, 7.899, 2.137], [9.183, 2.802, 5.549], [2.726, 4.865, 2.549], [6.455, 12.21, 2.439], [1.931, 11.711, 5.654], [2.653, 4.562, 6.179]], "S": [[10.859, 9.212, 3.852], [3.299, 1.273, 1.417], [10.338, 9.085, 0.264], [4.21, 12.196, 10.424], [8.853, 5.616, 0.457], [7.688, 4.386, 5.116], [8.481, 6.582, 2.238], [4.307, 1.508, 10.044], [7.86, 12.026, 9.917], [10.555, 13.74, 11.948], [9.793, 3.089, 7.688], [13.832, 1.348, 10.394], [10.735, 3.113, 3.999], [4.795, 5.209, 6.093], [2.325, 3.045, 7.783], [6.636, 0.359, 2.21], [2.611, 6.968, 3.276], [9.466, 9.496, 6.967], [0.57, 7.175, 13.191], [1.447, 12.57, 1.842], [4.997, 13.378, 5.541], [5.996, 3.837, 12.142], [8.77, 4.795, 10.958], [5.802, 0.446, 12.762], [4.822, 11.86, 0.973], [13.894, 9.322, 1.632], [2.356, 4.586, 11.439], [11.395, 5.027, 12.67], [5.663, 9.738, 12.175], [4.754, 4.826, 1.597], [13.242, 4.251, 12.434], [8.356, 11.158, 2.004], [10.487, 6.458, 5.876], [7.605, 8.068, 4.644], [2.606, 10.275, 12.934], [8.656, 11.116, 12.561], [2.588, 6.618, 8.687], [1.293, 4.342, 0.944], [9.217, 2.046, 13.702], [2.208, 13.871, 12.69], [13.28, 11.726, 13.119], [0.635, 6.961, 3.895]], "Se": [[9.108, 8.279, 11.017], [11.685, 12.219, 2.327], [0.644, 11.682, 9.99], [2.305, 10.084, 3.978], [4.312, 6.415, 0.122], [5.787, 2.023, 7.318], [11.489, 0.306, 1.448], [6.185, 8.904, 8.703], [13.949, 9.174, 7.679], [12.308, 11.034, 6.634], [2.183, 3.295, 4.212], [2.972, 13.691, 4.791], [10.498, 12.398, 5.454], [7.263, 12.273, 7.806], [3.086, 10.741, 7.453], [5.953, 6.861, 9.781], [13.943, 12.723, 6.319], [5.832, 11.533, 4.667], [12.065, 6.31, 1.983], [13.329, 2.923, 6.293], [11.462, 6.207, 7.815], [1.081, 7.849, 11.176], [1.514, 6.593, 6.744], [13.21, 2.005, 12.407], [12.126, 1.602, 4.804], [8.155, 0.666, 5.324], [12.195, 8.235, 8.819], [8.006, 1.282, 10.362], [12.086, 0.79, 9.154]]}}, "structure_relaxed_by_dft": {"cubic_cell_side_angstrom": 14.136, "positions_angstrom": {"As": [[1.082, 5.734, 10.005], [11.07, 4.58, 0.758], [0.183, 9.339, 3.743], [9.008, 10.008, 4.838], [1.379, 0.471, 0.541], [10.122, 1.855, 11.659], [9.164, 13.671, 7.424], [3.849, 10.085, 11.048], [2.651, 12.64, 8.911], [4.429, 3.422, 8.798], [8.509, 7.418, 6.543], [7.207, 3.509, 10.171], [9.641, 13.969, 14.096], [5.653, 3.233, 5.267], [4.546, 2.329, 12.312], [11.907, 3.049, 8.373], [8.245, 9.773, 0.173], [8.124, 6.66, 9.708]], "Ge": [[5.04, 0.045, 0.717], [7.403, 9.955, 10.836], [13.744, 11.632, 1.2], [1.253, 11.97, 12.273], [2.181, 5.619, 13.447], [10.415, 7.89, 2.119], [9.209, 2.699, 5.545], [2.713, 4.901, 2.542], [6.499, 12.282, 2.464], [2.077, 11.652, 5.686], [2.67, 4.622, 6.177]], "S": [[10.936, 9.087, 3.945], [3.317, 1.32, 1.393], [10.426, 9.183, 0.323], [4.217, 12.28, 10.452], [9.013, 5.56, 0.443], [7.698, 4.262, 5.071], [8.607, 6.526, 2.204], [4.285, 1.597, 10.143], [7.927, 12.028, 10.048], [10.568, 13.803, 12.008], [9.749, 3.131, 7.676], [13.861, 1.332, 10.324], [10.716, 3.081, 3.973], [4.836, 5.198, 6.059], [2.34, 3.158, 7.84], [6.696, 0.37, 2.239], [2.656, 7.002, 3.322], [9.345, 9.458, 7.055], [0.585, 7.158, 13.211], [1.431, 12.743, 1.847], [5.049, 13.446, 5.581], [6.111, 3.93, 12.124], [8.908, 4.835, 10.855], [5.865, 0.541, 12.859], [4.854, 11.969, 0.996], [14.079, 9.432, 1.506], [2.4, 4.554, 11.468], [11.489, 4.989, 12.656], [5.677, 9.969, 12.332], [4.739, 4.8, 1.574], [13.347, 4.208, 12.427], [8.381, 11.154, 2.095], [10.65, 6.502, 6.06], [7.669, 8.15, 4.577], [2.553, 10.313, 12.969], [8.7, 11.193, 12.698], [2.652, 6.737, 8.695], [1.257, 4.38, 0.938], [9.309, 2.059, 13.801], [2.302, 13.904, 12.711], [13.344, 11.906, 13.16], [0.672, 7.082, 3.875]], "Se": [[9.071, 8.261, 11.234], [11.776, 12.237, 2.356], [0.675, 11.705, 9.995], [2.412, 10.172, 3.879], [4.311, 6.42, 0.125], [5.715, 1.968, 7.328], [11.53, 0.266, 1.489], [6.123, 8.863, 8.941], [13.334, 8.983, 6.9], [12.333, 11.42, 7.074], [2.091, 3.368, 4.242], [3.001, 13.707, 4.837], [10.644, 12.452, 5.775], [7.221, 12.395, 7.978], [3.156, 10.707, 7.518], [5.759, 6.899, 10.205], [0.015, 12.755, 6.194], [5.92, 11.613, 4.7], [12.205, 6.355, 1.921], [13.279, 3.138, 6.388], [11.079, 6.262, 8.144], [1.128, 7.849, 11.206], [1.598, 6.701, 6.747], [13.309, 1.971, 12.355], [12.261, 1.74, 4.817], [8.32, 0.46, 5.365], [12.552, 8.156, 8.813], [8.096, 1.321, 10.43], [12.054, 0.762, 9.157]]}}, "run_times": ["melt and quench on a learned NEP in LAMMPS, and an anneal on PET-MAD-S 1.6, 6 runs (100 atoms): 1,152 to 1,545 s each on 4 vCPUs (AMD EPYC).", "r²SCAN+rVV10 relaxation in VASP, 6 runs (100 atoms): 419 to 4,824 s each on 16 vCPUs (AMD EPYC, Intel Xeon).", "r²SCAN response to a field in VASP, 4 runs (100 atoms): 1,569 to 3,846 s each on 16 vCPUs (AMD EPYC, Intel Xeon).", "r²SCAN+rVV10 force constants in VASP, 4 runs (100 atoms): 547 to 569 s each on 16 vCPUs (AMD EPYC, Intel Xeon).", "r²SCAN+rVV10 elastic constants in VASP, 6 runs (100 atoms): 785 to 1,453 s each on 16 vCPUs (AMD EPYC, Intel Xeon).", "HSE06 levels in VASP, 4 runs (100 atoms): 153 to 309 s each on 16 vCPUs (AMD EPYC).", "r²SCAN optical spectrum in VASP, 4 runs (100 atoms): 480 to 567 s each on 16 vCPUs (AMD EPYC)."]}